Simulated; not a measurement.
{"formula": "ScAu2", "space_group": "I4/mmm", "property": "relaxed structure and ground state", "method": {"name": "r²SCAN", "program": "VASP 6.6.1", "in_general": "The crystal is relaxed with density functional theory in VASP, a plane-wave PAW code, using r²SCAN, a meta-GGA functional, with spin. DFT starts from a learned potential's guess (PET-MAD or PET-OMat) where that lies near the starting structure, and from the starting structure too where the guess goes far. A few collinear magnetic orders are tried wherever a moment survives, and the relaxation keeps the starting symmetry unless such an order lowers it. All this is at 0 K, for perfectly ordered crystals, without zero-point energy, spin–orbit coupling, a Hubbard U or long-range dispersion forces. VASP gives the energies, forces and stresses, and our own optimiser moves the atoms and the cell, with the stress corrected for the finite cutoff."}, "values": {"volume_Å3_per_atom": 18.3, "density_g_per_cm3": 13.28, "formation_energy_eV_per_atom": -0.872, "cohesive_energy_eV_per_atom": 4.47, "band_gap_eV": 0.0, "magnetic_order": "none"}, "structure": {"cell": {"a": 3.541, "c": 8.755}, "sites": [["Sc", "2a", 0, 0, 0], ["Au", "4e", 0, 0, 0.3369]], "relaxed_in": "r²SCAN", "starting_structure": "a calculated one from the Materials Project", "before_relaxation": {"space_group": "I4/mmm", "cell": {"a": 3.544, "c": 8.777}, "sites": [["Sc", "2a", 0, 0, 0], ["Au", "4e", 0, 0, 0.3369]]}}, "notes_on_the_results": {"notes": ["Relaxed ScAu₂: space group I4/mmm, 3 atoms in the primitive cell, 18.30 Å³ per atom, 13.28 g/cm³", "Neighbours: Sc has 10 Au (8 at 2.88 and 2 at 2.95 Å) and 4 Sc at 3.54 Å. Au has 5 Au (1 at 2.86 and 4 at 2.93 Å) and 5 Sc (4 at 2.88 and 1 at 2.95 Å).", "Formation energy: −0.872 eV per atom, from hcp Sc (space group P6_3/mmc, ferromagnetic in r²SCAN, unlike the real metal; the moments lower it by about 40 meV per atom) and fcc Au (space group Fm-3m).", "Cohesive energy: 4.47 eV per atom, from free atoms. The elements' own are Sc 4.02, Au 3.39.", "Magnetism: no moments. No lower state came from starting with parallel spins.", "Band gap (r²SCAN): none, so it is a metal. The density of states at the Fermi level, averaged over about 0.1 eV, is 0.34 per eV per atom."]}, "run_times": {"this_calculation": ["VASP, r²SCAN single point, 3 runs (3 atoms, light settings): from 29 s (75 k-points, spin-polarised) to 71 s (512 k-points, spin-polarised) on 4 vCPUs (AMD EPYC), summing to 2.3 min.", "The learned potential PET-OMat, finite-difference Hessian to precondition DFT's relaxation, 2 runs (3 atoms): 8 to 9 s each on 4 vCPUs (Intel Xeon).", "VASP, r²SCAN relaxation (3 atoms, 400 k-points, 2 steps): 68 s on 4 vCPUs (AMD EPYC).", "VASP, r²SCAN relaxation (3 atoms, 1,944 k-points, 3 steps): 2.7 min on 16 vCPUs (AMD EPYC).", "VASP, r²SCAN single point with band energies (3 atoms, 864 k-points, bands at 184 k-points): 99 s on 4 vCPUs (Intel Xeon).", "Together these used 65 vCPU-minutes."]}}